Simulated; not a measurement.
{"formula": "Zr2IBr5", "space_group": "Amm2", "property": "electric field gradients and quadrupole couplings", "method": {"name": "r²SCAN+rVV10", "program": "dft", "known_error": "In our tests on 74 crystals, 83 quadrupole couplings of various elements lay typically 10% from the measured ones, and within 25% four times in five, though small ones can be far off."}, "notes": ["The gradients are for atoms at rest. Vzz is the tensor's principal value of largest size. A coupling is the size of eQVzz/h, for the isotope's tabulated quadrupole moment Q (Stone, IAEA, INDC(NDS)-0833, 2021). A site's number counts its element's sites in the structure's order.", "Spin–orbit coupling is left out, which can move the gradients at and beside I. In our tests it moved some heavy elements' by next to nothing, and Bi's in Bi₂Se₃ by over half."], "caution": "Some of these results are doubtful; see the notes after them.", "values": {"sites": {"Zr": {"Vzz_1e21_V_per_m2": -12.7, "asymmetry": 0.01, "isotope": "91Zr", "quadrupole_coupling_size_MHz": 54.2, "highest_NQR_line_MHz": 16.3}, "I": {"Vzz_1e21_V_per_m2": 13.3, "asymmetry": 0.95, "isotope": "127I", "quadrupole_coupling_size_MHz": 221, "highest_NQR_line_MHz": 59.0}, "Br1": {"Vzz_1e21_V_per_m2": -12.3, "asymmetry": 0.47, "Vzz_axis": "along b", "isotope": "79Br", "quadrupole_coupling_size_MHz": 91.6, "highest_NQR_line_MHz": 47.5}, "Br2": {"Vzz_1e21_V_per_m2": -8.76, "asymmetry": 0.8, "Vzz_axis": "at 89° to its shortest bond (to Zr)", "isotope": "79Br", "quadrupole_coupling_size_MHz": 65.4, "highest_NQR_line_MHz": 36.1}, "Br3": {"Vzz_1e21_V_per_m2": -11.6, "asymmetry": 0.52, "Vzz_axis": "at 88° to its shortest bond (to Zr)", "isotope": "79Br", "quadrupole_coupling_size_MHz": 86.3, "highest_NQR_line_MHz": 45.0}}}, "structure": {"cell": {"a": 6.295, "b": 11.693, "c": 7.031}, "sites": [["Zr", "4c", 0.2396, 0, 0], ["I", "2a", 0, 0, 0.347], ["Br", "2b", 0.5, 0, 0.6894], ["Br", "4d", 0, 0.1626, 0.8383], ["Br", "4e", 0.5, 0.1633, 0.1458]], "relaxed_in": "r²SCAN+rVV10", "starting_structure": "a calculated one from the Open Quantum Materials Database"}, "ground_state": {"method": "r²SCAN+rVV10", "program": "dft", "energy_above_hull_meV_per_atom": 3, "magnetic_order": "none"}, "notes_on_the_results": {"notes": ["By Löwdin's projections, Br1's p orbital along the axis of Vzz holds 1.86 electrons, and the two across it 1.75 each on average; Br2's p orbital along the axis of Vzz holds 1.83 electrons, and the two across it 1.74 each on average; Br3's p orbital along the axis of Vzz holds 1.85 electrons, and the two across it 1.75 each on average. These counts move charge from anions to cations, so they compare only between sites with like neighbours, and to about 0.03 electron. In our tests an imbalance of under 0.2 electron followed the gradient poorly.", "Where the asymmetry is near 1, Vzz's sign and axis say little.", "The remaining notes are on the crystal's structure and ground state.", "In r²SCAN+rVV10, a gap as narrow as this crystal's is often half the real one, or less."]}, "run_times": {"this_property": ["r²SCAN+rVV10 single point with electric field gradients (8 atoms, 160 k-points): 31 s on 4 vCPUs (Intel Xeon).", "r²SCAN+rVV10 single point (8 atoms, 160 k-points): 47 s on 4 vCPUs (Intel Xeon).", "Together these used 5.2 vCPU-minutes."]}}